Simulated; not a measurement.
{"formula": "Hf2Se3", "space_group": "C2/m", "property": "orbital make-up of the electronic states", "method": {"name": "r²SCAN, with Löwdin's projections of the states", "program": "our DFT code", "known_error": "In our tests on 61 crystals, our DFT code and VASP agreed within 0.05 eV on a centre and 1 point on a share nine times in ten, but another choice of orbitals often changes a share by 10 to 60% of itself, and typically moves a centre by 0.1 eV, or by 0.3 for an early metal's d and 0.7 for a metal's p."}, "notes": ["Our DFT code projects the states on free atoms' orbitals, made orthogonal by Löwdin's method, and our own script averages over energy, so counts and shares are approximate.", "A shell's centre is the mean energy of the middle 80% of its filled states, over all its element's atoms, and its marks are the means around their 10% and 90% points. Its count includes its share of the bonds, so a formally empty shell has one too.", "Energies are from the Fermi level, and states are counted down to −17 eV. A shell may have gaps between its marks, so its centre is a mean and needn't be a level. Weight in a distant band can pull a mark far out, and the centre too.", "Densities of states are of both spins, and are converged to about 5%, except beside narrow peaks and in dips. Those at the Fermi level are averaged over about 0.1 eV, so beside a steep edge they take in its tail.", "The rest of the states lies in shells that aren't named, such as most elements' outer s, or in no orbital, as between the atoms. Most metals' empty p shells aren't projected on, so their neighbours' counts and shares take in part of that weight.", "These states are calculated without spin–orbit coupling, which would split Hf 5d and Se 4p."], "values": {"filled_shells": {"Hf 5d": {"electrons_per_atom": 3.0, "centre_eV": null, "lower_mark_eV": null, "upper_mark_eV": -0.3}, "Se 4p": {"electrons_per_atom": 4.5, "centre_eV": -4.61, "lower_mark_eV": -6.4, "upper_mark_eV": -2.9}}, "states_at_the_fermi_level_per_eV_per_atom": 0.43, "mean_states_per_eV_per_atom_in_ranges_from_the_fermi_level": {"−1.5 to 0 eV": 0.26, "−0.3 to 0 eV": 0.44, "0 to 0.3 eV": 0.41, "0 to 1.5 eV": 0.51}, "shares_at_the_fermi_level_percent": {"Hf 5d": 81, "Se 4p": 14, "the rest": 5}, "states_at_the_fermi_level_per_eV_per_atom_of_its_element": {"Hf 5d": 0.87, "Se 4p": 0.1}}, "structure": {"cell": {"a": 6.463, "b": 11.173, "c": 6.591, "beta": 108.98}, "sites": [["Hf", "2a", 0, 0, 0], ["Hf", "2d", 0, 0.5, 0.5], ["Hf", "4g", 0, 0.3277, 0], ["Se", "4i", 0.245, 0, 0.7479], ["Se", "8j", 0.2497, 0.3303, 0.7368]], "relaxed_in": "r²SCAN", "starting_structure": "a calculated one from the Alexandria database"}, "ground_state": {"method": "r²SCAN", "program": "our DFT code", "energy_above_hull_meV_per_atom": 37, "magnetic_order": "none"}, "notes_on_the_results": {"notes": ["Part of Hf 5d lies far down, among the s bands, which pull its lower mark down to −10.9 eV, and can pull its centre too, which comes out at −3.97 eV, so neither is given as a value.", "Within 1.5 eV of the Fermi level the density of states, per eV and atom and averaged over about 0.1 eV, is highest (0.83) at the upper end of that range. Within 1.5 eV of the Fermi level it is lowest (0.054) at the lower end of that range.", "The remaining notes are on the crystal's structure and ground state.", "Another structure of this formula, one from the Materials Project in space group Cc, lies 19 meV per atom below the crystal."]}, "run_times": {"this_property": ["Our DFT code, r²SCAN single point with density of states (10 atoms, 294 k-points, 1,584-point k-mesh for the density of states): 51 s on 16 vCPUs (AMD EPYC)."]}}